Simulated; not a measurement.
{"formula": "Tl2NpO2Cl4", "space_group": "C2/m", "property": "relaxed structure and formation energy", "method": {"name": "r²SCAN+rVV10", "program": "dft", "known_error": "On compounds of Pa to Cm in our tests, with or without rVV10, it missed over 50 measured formation enthalpies by 0.07 to 0.08 eV per atom and 147 volumes by 2.2% on average."}, "notes": ["A learned potential took the relaxation's first steps, and DFT finished it. No distortion of lower symmetry was looked for, except any that an order of spins or orbitals brings, so the crystal may be unstable against one.", "The values with spin–orbit coupling rest on a further run, with no atom moved and the spins started along c. All the others leave it out. With Pa to Cm we haven't tested the coupling's effect on the formation energy against measurement, and it can differ much between functionals and between programs.", "The hull is built from a list of measured and predicted phases of these elements, in the same method. Most of those were relaxed by a learned potential and then loosely by DFT, which in a few left the potential's cell as it was.", "In our tests the cohesive energies of Th to Cm missed by up to 1 eV per atom.", "Without spin–orbit coupling, which lowers free atoms of Tl, Pb, Bi and Po, the cohesive energy is too high.", "The formation energy is relative to hcp Tl, α-Np, O₂ molecules and Cl₂ molecules.", "Our list of phases has no other structure of this formula, so none was compared.", "A partly filled 5f shell has several states in r²SCAN, and a calculation can end in one that is up to 0.1 eV per atom above the lowest, with another gap and another ranking of the magnetic orders.", "The moments on neptunium are the spins alone, without the orbital moment, which opposes the spin and is usually as large or larger. The real moments on neptunium, and their order, may be quite different, or they may vanish.", "Neptunium has no stable isotope, so this crystal is radioactive.", "With spin–orbit coupling a gap in r²SCAN+rVV10 is usually too narrow, so it needn't be nearer the real one than the gap without.", "r²SCAN+rVV10 can choose the wrong magnetic order, or give one to a crystal that really has none."], "caution": "Some of these results are doubtful; see the notes after them.", "values": {"formation_energy_eV_per_atom": -1.935, "energy_above_hull_meV_per_atom": 3, "cohesive_energy_eV_per_atom": 4.22, "band_gap_eV": 1.26, "gap_is_direct": false, "least_direct_gap_eV": 1.28, "density_g_per_cm3": 6.19, "volume_Å3_per_atom": 24.44, "magnetic_order": "ferromagnetic", "kind_of_order_is_decided_in_this_method": false, "net_moment_μB_per_formula_unit": 1.0, "formation_energy_with_spin_orbit_eV_per_atom": -1.902, "band_gap_with_spin_orbit_eV": 0.92, "dimensions_of_bonding": 3, "is_polar": false, "nearest_neighbours_Å": {"Np–O": 1.76, "Np–Cl": 2.65, "Tl–O": 3.11}, "neighbours": {"Tl": "3 O (1 at 3.11 and 2 at 3.72 Å) and 8 Cl at 3.26 to 3.49 Å [1 more O at 4.13 Å]", "Np": "2 O at 1.76 Å (180° apart) and 4 Cl at 2.65 Å [NpO₂Cl₄ octahedron, uneven bonds]", "O": "1 Np at 1.76 Å and 3 Tl (1 at 3.11 and 2 at 3.72 Å)", "Cl": "1 Np at 2.65 Å and 3 Tl (1 at 3.26, 1 at 3.27 and 1 at 3.33 Å)"}, "lowest_mixture_of_other_formulas": [{"formula": "Tl2Cl3", "space_group": "Pnma", "share_of_atoms": 0.37, "formation_energy_eV_per_atom": -1.147, "structure_is_from": "the Materials Project"}, {"formula": "NpO2", "space_group": "Fm-3m", "share_of_atoms": 0.333, "formation_energy_eV_per_atom": -3.705, "structure_is_from": "the Materials Project"}, {"formula": "TlCl3", "space_group": "C2/m", "share_of_atoms": 0.296, "formation_energy_eV_per_atom": -0.939, "structure_is_from": "the Materials Project"}], "energy_above_that_mixture_meV_per_atom": 3}, "structure": {"cell": {"a": 11.114, "b": 7.369, "c": 5.441, "beta": 99.16}, "sites": [["Tl", "4i", 0.3361, 0, 0.6935], ["Np", "2a", 0, 0, 0], ["O", "4i", 0.1224, 0, 0.2485], ["Cl", "8j", 0.1101, 0.26, 0.7828]], "relaxed_in": "r²SCAN+rVV10", "before_relaxation": {"source": "a calculated one from the Alexandria database", "space_group": "C2/m", "cell": {"a": 11.75, "b": 7.558, "c": 5.597, "beta": 96.93}, "sites": [["Tl", "4i", 0.329, 0, 0.7083], ["Np", "2a", 0, 0, 0], ["O", "4i", 0.1134, 0, 0.2439], ["Cl", "8j", 0.1098, 0.2555, 0.7911]]}}, "notes_on_the_results": {"notes": ["Another state ties with parallel spins, which are shown by convention.", "The lowest orders that were compared lie within 1 meV per magnetic atom of each other, so in this method the crystal would order only below about 10 K, if at all, unless other pairs of spins couple more strongly.", "Through its 3 O and 8 Cl, Tl shares faces with 4 Tl and 2 Np, edges with 4 Tl and 1 Np, and corners with 6 Tl and 3 Np. Through its 2 O and 4 Cl, Np shares faces with 4 Tl, edges with 2 Tl, and corners with 6 Tl.", "The relaxed crystal is itself among the listed phases, one from Alexandria.", "The magnetic order is undecided, since the lowest states are too close to rank with confidence.", "The gap depends on the order: in r²SCAN+rVV10 and on the same k-points, another state, with opposed spins and no net moment, has a gap that is 0.09 eV wider.", "The band gap is indirect, from Γ to the zone-boundary point k = (0.5, 0.5, −0.5). Both edges of the gap belong to the majority spin. The least direct gap within one spin lies at the zone-boundary point k = (0.5, 0.5, −0.5). r²SCAN puts the filled 5f levels of neptunium too high and the empty ones too low, so the real gap may be much wider than r²SCAN's, as it was by 1.5 to 2 eV in our tests of three dioxides. Here k is in the reciprocal axes of the conventional cell."]}, "run_times": {"relaxation_and_ground_state": ["The learned potential PET-OMat, first guess at the structure, which DFT may not use (9 atoms): 10 s on 4 vCPUs (Intel Xeon).", "r²SCAN+rVV10 single point, 6 runs (9 atoms): from 8 s (50 k-points, light settings) to 42 s (36 k-points, spin-polarised) on 4 vCPUs, summing to 2.1 min.", "r²SCAN+rVV10 single point, 11 runs (spin-polarised): from 8 s (18 atoms, 30 k-points, light settings) to 29 s (18 atoms, 24 k-points, light settings) on 16 vCPUs, summing to 2.9 min.", "r²SCAN+rVV10 relaxation, 4 runs (spin-polarised): from 21 s (9 atoms, 192 k-points, 2 steps) to 2.2 min (18 atoms, 96 k-points, 2 steps) on 16 vCPUs, summing to 4.2 min.", "r²SCAN+rVV10 single point with band energies, 2 runs (9 atoms, 192 k-points, spin-polarised): 22 s (bands at 12 k-points) and 31 s (bands at 98 k-points) on 16 vCPUs.", "r²SCAN+rVV10 single point with band energies (9 atoms, 30 k-points, bands at 18 k-points, spin-polarised): 46 s on 4 vCPUs (Intel Xeon).", "r²SCAN+rVV10+SOC single point with band energies, 2 runs (9 atoms, 30 k-points): 26 s (bands at 18 k-points) and 3.2 min (with a search for the band edges over many further k-points) on 16 vCPUs.", "Together these used 3.3 vCPU-hours."]}}